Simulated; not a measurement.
{"formula": "GdCu4Tl", "space_group": "F-43m", "property": "electric field gradients and quadrupole couplings", "method": {"name": "r²SCAN", "program": "dft", "known_error": "In our tests on 74 crystals, none a known magnet or with a U, 83 quadrupole couplings lay typically 10% from the measured ones, but small ones can be far off, and in four salts with nearly degenerate d orbitals Fe's Mössbauer splittings were mostly 1.6 to 3 times too large."}, "notes": ["The gradients are for atoms at rest. Vzz is the tensor's principal value of largest size. A coupling is the size of eQVzz/h, for the isotope's tabulated quadrupole moment Q (Stone, IAEA, INDC(NDS)-0833, 2021).", "Spin–orbit coupling is left out, which can move the gradients at and beside Gd and Tl. In our tests it moved some heavy elements' by next to nothing, and Bi's in Bi₂Se₃ by over half.", "The gradient at Gd is less sure than the known error says: in our tests on three metals, Gd's was 0.4 to 1.6 times the measured one.", "We haven't compared a gradient at Tl with measurement, so the known error doesn't cover it.", "The gradients are those of the magnetic state, whose order, uneven filling of the orbitals or slight distortion can give a site a gradient or an asymmetry that the structure's symmetry forbids. Where it makes a site's atoms differ, the largest is given. An NQR line leaves out the hyperfine field of that order, which would split it.", "The remaining notes are on the crystal's structure and ground state.", "r²SCAN can choose the wrong magnetic order in a metal."], "caution": "Some of these results are doubtful; see the notes after them.", "structure": {"cell": {"a": 7.241}, "sites": [["Gd", "4a", 0, 0, 0], ["Cu", "16e", 0.6247, 0.6247, 0.6247], ["Tl", "4c", 0.25, 0.25, 0.25]], "relaxed_in": "r²SCAN", "starting_structure": "a calculated one from the Open Quantum Materials Database"}, "values": {"sites": {"Gd": {"Vzz_1e21_V_per_m2": -0.03}, "Cu": {"Vzz_1e21_V_per_m2": -5.65, "asymmetry": 0.0, "Vzz_axis": "along ⟨111⟩", "isotope": "63Cu", "quadrupole_coupling_size_MHz": 30.1, "highest_NQR_line_MHz": 15.0}, "Tl": {"Vzz_1e21_V_per_m2": -0.24, "asymmetry": 0.25}}}, "ground_state": {"method": "r²SCAN", "program": "dft", "energy_above_hull_meV_per_atom": 8, "magnetic_order": "antiferromagnetic"}, "notes_on_the_results": {"notes": ["Among the atoms of Cu, Vzz lies along 4 different directions.", "By Löwdin's projections, Cu's d orbitals hold 9.75 electrons, and dxy + dx²−y² − (dxz + dyz)/2 − dz² is −0.02, with z along the axis of Vzz. These counts move charge from anions to cations, so they compare only between sites with like neighbours, and to about 0.03 electron. A positive imbalance makes Vzz more positive, but uneven p orbitals, which aren't counted, often outweigh it.", "At Gd and Tl, a coarser mesh of k-points may change the gradient by up to a quarter, or by 0.04 × 10²¹ V/m² where it is small.", "At Gd the asymmetry comes out as 0.00, and 155Gd's coupling and highest NQR line as 0.822 and 0.411 MHz. Only Vzz is given as a value, and it shows only that the gradient is near zero, since in a metal so small a one may be mostly the k-mesh's noise.", "The remaining notes are on the crystal's structure and ground state.", "The ground state leaves out spin–orbit coupling, which would change its few states at the Fermi level."]}, "run_times": {"this_property": ["r²SCAN single point with electric field gradients, 2 runs (24 atoms, spin-polarised): 4.2 min (245 k-points) and 8.6 min (600 k-points) on 16 vCPUs (Intel Xeon).", "r²SCAN single point, 2 runs (24 atoms, 256 k-points, spin-polarised): 9.9 to 21 min each on 16 vCPUs (Intel Xeon).", "Together these used 12 vCPU-hours."]}}